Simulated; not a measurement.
{"series": "Loss of F from ScFZ2 as a radical, in the gas", "what_changes": "the ligand Z, which stays", "about": "These values are gathered from the members' own records, and the series may have further members that aren't given here. A pair of members is compared in the methods that have both. The methods disagree on it if two put it in opposite orders, each by more than any stated margin, and it's otherwise too close to tell if one is within that margin. Signs are counted likewise. A percentage is null where the mean size is within the margin. Agreement between methods doesn't show that they're right.", "quantities": [{"quantity": "the reaction's enthalpy at 298 K, in kJ/mol", "methods_and_checks": ["Single points, in Gaussian bases, on PBE0-D3(BJ) structures, with shared vibrational and spin–orbit terms. CCSD(T) is in a triple-zeta basis, with MP2's correction to quadruple zeta. A member may never have been made. The check that follows covers only the members that are marked as within it. On 30 measured transition metals' bond enthalpies (nearly all to F, Cl or methyl, and none of them to Zr or Hf), ωB97M-V is off by a mean of 18 kJ/mol (4.8%), and passes the marks that were set beforehand."], "members": [{"member": "ScCp2F (Z = Cp)", "ωB97M-V": 616.2, "PBE0-D3(BJ)": 603.7, "r²SCAN-D4": 625.8, "ωB97M(2)": 627.6, "CCSD(T)": 630.7}, {"member": "ScF3 (Z = F)", "ωB97M-V": 656.5, "PBE0-D3(BJ)": 642.5, "r²SCAN-D4": 655.9, "ωB97M(2)": 651.8, "CCSD(T)": 666.4}, {"member": "ScFCl2 (Z = Cl)", "ωB97M-V": 642.4, "PBE0-D3(BJ)": 635.2, "r²SCAN-D4": 653.0, "ωB97M(2)": 647.5, "CCSD(T)": 655.0}], "agreement": {"margin": 4.0, "all methods": {"on_each_member's_sign": {"agree": 3, "disagree": 0}, "on_each_pair's_order": {"agree": 2, "disagree": 0, "too_close_to_tell": 1}}, "PBE0-D3(BJ) against ωB97M-V": {"on_each_member's_sign": {"agree": 3, "disagree": 0}, "on_each_pair's_order": {"agree": 3, "disagree": 0}, "mean_difference": -11.2, "mean_absolute_difference_as_percent_of_the_mean_size": 1.8, "mean_absolute_difference_in_changes_between_members_as_percent_of_their_mean_size": 16.9}, "r²SCAN-D4 against ωB97M-V": {"on_each_member's_sign": {"agree": 3, "disagree": 0}, "on_each_pair's_order": {"agree": 2, "disagree": 0, "too_close_to_tell": 1}, "mean_difference": 6.53, "mean_absolute_difference_as_percent_of_the_mean_size": 1.1, "mean_absolute_difference_in_changes_between_members_as_percent_of_their_mean_size": 27.8}, "ωB97M(2) against ωB97M-V": {"on_each_member's_sign": {"agree": 3, "disagree": 0}, "on_each_pair's_order": {"agree": 3, "disagree": 0}, "mean_difference": 3.93, "mean_absolute_difference_as_percent_of_the_mean_size": 1.1, "mean_absolute_difference_in_changes_between_members_as_percent_of_their_mean_size": 40.0}, "CCSD(T) against ωB97M-V": {"on_each_member's_sign": {"agree": 3, "disagree": 0}, "on_each_pair's_order": {"agree": 3, "disagree": 0}, "mean_difference": 12.3, "mean_absolute_difference_as_percent_of_the_mean_size": 1.9, "mean_absolute_difference_in_changes_between_members_as_percent_of_their_mean_size": 11.4}}}, {"quantity": "the length of the bond that breaks, in Å", "methods_and_checks": ["Relaxed in PBE0-D3(BJ), in the DFT code. On 33 measured gas-phase bond lengths, PBE0-D3(BJ) is off by a mean of 0.009 Å (0.5%), and passes the marks that were set beforehand."], "members": [{"member": "ScCp2F (Z = Cp)", "PBE0-D3(BJ)": 1.87}, {"member": "ScF3 (Z = F)", "PBE0-D3(BJ)": 1.838}, {"member": "ScFCl2 (Z = Cl)", "PBE0-D3(BJ)": 1.814}]}]}